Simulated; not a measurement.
{"formula": "HfZrPd4In2", "space_group": "P-6m2", "property": "Bader charges", "method": {"name": "r²SCAN, with Bader's analysis of the density", "program": "our DFT code", "known_error": "In our tests on over 100 crystals, our DFT code's and VASP's mean charges of an element differed by 0.01 e in the median, and by about 0.3 e at most, in perchlorates, where our DFT code's match a calculation with all the electrons."}, "notes": ["A Bader charge is not an oxidation state: in a salt it's usually smaller, and in an alloy it also counts how the atoms share the space.", "Our own script averages the atoms' charges, and gives any maximum of the density on a bond between two like atoms of a non-metal or metalloid to those atoms.", "Electrons between the atoms, as in an electride, count as an atom's unless the density has a maximum there.", "The values leave out spin–orbit coupling."], "structure": {"cell": {"a": 4.483, "c": 8.48}, "sites": [["Hf", "1a", 0, 0, 0], ["Zr", "1d", "1/3", "2/3", 0.5], ["Pd", "2g", 0, 0, 0.3377], ["Pd", "2h", "1/3", "2/3", 0.16], ["In", "2i", "2/3", "1/3", 0.25]], "relaxed_in": "r²SCAN", "starting_structure": "a calculated one from the Open Quantum Materials Database"}, "values": {"mean_charges_e": {"Hf": 1.78, "Zr": 1.73, "Pd": -1.07, "In": 0.38}, "mean_basin_volumes_Å3": {"Hf": 14.9, "Zr": 14.8, "Pd": 20.3, "In": 18.3}}, "ground_state": {"method": "r²SCAN", "program": "our DFT code", "energy_above_hull_meV_per_atom": 65, "magnetic_order": "none"}, "run_times": {"this_property": ["Our DFT code, r²SCAN single point with Bader charges (8 atoms, 726 k-points): 50 s on 4 vCPUs (Intel Xeon)."]}}